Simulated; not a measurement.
{"formula": "OsSi", "space_group": "P2_13", "property": "relaxed structure and ground state", "method": {"name": "PBE", "program": "VASP 6.6.1", "in_general": "The crystal is relaxed with density functional theory in VASP, a plane-wave PAW code, using PBE, a GGA functional, with spin. DFT starts from a learned potential's guess (PET-MAD or PET-OMat) where that lies near the starting structure, and from the starting structure too where the guess goes far. A few collinear magnetic orders are tried wherever a moment survives, and the relaxation keeps the starting symmetry unless such an order lowers it. All this is at 0 K, for perfectly ordered crystals, without zero-point energy, spin–orbit coupling, a Hubbard U or long-range dispersion forces. VASP gives the energies, forces and stresses, and our own optimiser moves the atoms and the cell, with the stress corrected for the finite cutoff."}, "values": {"volume_Å3_per_atom": 13.73, "density_g_per_cm3": 13.2, "formation_energy_eV_per_atom": -0.35, "band_gap_eV": 0.5, "least_direct_gap_eV": 0.55, "magnetic_order": "none"}, "structure": {"cell": {"a": 4.789}, "sites": [["Os", "4a", 0.1269, 0.1269, 0.1269], ["Si", "4a", 0.4144, 0.4144, 0.4144]], "relaxed_in": "PBE", "starting_structure": "a measured one from the Crystallography Open Database", "before_relaxation": {"space_group": "P2_13", "cell": {"a": 4.729}, "sites": [["Os", "4a", 0.11, 0.11, 0.11], ["Si", "4a", 0.41, 0.41, 0.41]]}}, "measured": ["Measured at an unlisted temperature: a = 4.729 Å (Korst et al., Journal of Physical Chemistry 61, 1541, 1957; COD 1527671). The relaxed volume is 3.9% larger. In the measured cell, the relaxed fractional coordinates put every atom within 0.14 Å of its measured place."], "notes_on_the_results": {"notes": ["Relaxed OsSi: space group P2_13, 8 atoms in the primitive cell, 13.73 Å³ per atom, 13.20 g/cm³", "Neighbours: Os has 7 Si (1 at 2.38, 3 at 2.43 and 3 at 2.79 Å) and 6 Os at 2.93 Å. Si has 7 Os (1 at 2.38, 3 at 2.43 and 3 at 2.79 Å). The shortest Si–Si distance is 2.98 Å.", "Formation energy: −0.350 eV per atom, from hcp Os (space group P6_3/mmc) and Si (space group Fd-3m).", "Magnetism: no moments survive from a start with parallel spins.", "Band gap (PBE): 0.50 eV, indirect, from a point near k = (0.28, 0, 0) to a point near k = (0.39, 0.08, 0). At their nearest, the two edges' k-points lie 0.17 Å⁻¹ apart. The least direct gap is 0.55 eV, at a point near k = (0.33, 0, 0). Here k is in the reciprocal axes of the conventional cell."]}, "run_times": {"this_calculation": ["VASP, PBE single point, 3 runs (8 atoms): from 19 s (54 k-points, spin-polarised, light settings) to 22 s (250 k-points) on 16 vCPUs (AMD EPYC), summing to 61 s.", "The learned potential PET-OMat, finite-difference Hessian to precondition DFT's relaxation (8 atoms): 10 s on 4 vCPUs (AMD EPYC).", "VASP, PBE relaxation (8 atoms, 5×5×5 k-mesh, 2 steps): 29 s on 16 vCPUs (AMD EPYC).", "VASP, PBE single point with band energies (8 atoms, 250 k-points, bands at 115 k-points): 43 s on 16 vCPUs (AMD EPYC).", "Together these used 36 vCPU-minutes."]}}